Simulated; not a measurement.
{"formula": "TiIrCuSn", "space_group": "F-43m", "property": "effective masses", "method": {"name": "r²SCAN without spin–orbit coupling or phonons, as the bare bands' conductivity masses, averaged over each edge's carriers at 300 K", "program": "The DFT code and BoltzTraP2 26.3.1"}, "notes": ["The distance to the next band is the least at one k-point, among the states within 0.1 eV of the edge.", "Spin–orbit coupling on its heavy atoms can change the masses markedly.", "Coordinates of k are in the reciprocal axes of the conventional cell.", "The remaining notes are on the crystal's structure and ground state.", "In an intermetallic compound, boride, carbide or silicide of a transition metal, the gap in r²SCAN can be too wide as well as too narrow."], "caution": "Some of these results are doubtful; see the notes after them.", "values": {"electron_mass_mₑ": 2.1, "electron_density_of_states_mass_mₑ": 4.8, "effective_density_of_conduction_states_at_300_K_per_cm3": 2.6e+20, "conduction_bottom_at": "X", "distance_to_the_next_conduction_band_eV": 0.28, "hole_mass_mₑ": 0.8, "hole_density_of_states_mass_mₑ": 7.7, "effective_density_of_valence_states_at_300_K_per_cm3": 5.4e+20, "valence_top_at": "near k = (0.39, 0.39, 0.02)", "distance_to_the_next_valence_band_eV": 0.0}, "structure": {"cell": {"a": 6.284}, "sites": [["Ti", "4a", 0, 0, 0], ["Ir", "4c", 0.25, 0.25, 0.25], ["Cu", "4d", 0.75, 0.75, 0.75], ["Sn", "4b", 0.5, 0.5, 0.5]], "relaxed_in": "r²SCAN", "starting_structure": "a calculated one from the Open Quantum Materials Database"}, "ground_state": {"method": "r²SCAN", "program": "dft", "energy_above_hull_meV_per_atom": 107, "magnetic_order": "none"}, "notes_on_the_results": {"notes": ["The gap of these bands, 0.46 eV, is well under HSE06's with spin–orbit coupling, 0.86, so their edges may be other states than the real ones, or have other shapes."], "on_the_method": {"known_error": "These bands' gap is far from HSE06's, which our tests don't cover, and a light band's mass can then be off by a factor of two or more."}}, "run_times": {"this_property": ["r²SCAN single point with band energies, 7 runs (4 atoms, 7×7×7 k-mesh): from 4 s (bands at 1 k-point) to 16 s (bands at 320 k-points) on 4 vCPUs (Intel Xeon), summing to 78 s.", "BoltzTraP2, band interpolation and Boltzmann transport (4 atoms, 4 bands, 758 irreducible k-points): 51 s on 4 vCPUs (Intel Xeon).", "Together these used 8.6 vCPU-minutes."]}}